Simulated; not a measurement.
{"property": "binding of a point defect to a dislocation", "host": "Si", "host_structure": "diamond-cubic", "dislocation": "perfect screw dislocation", "burgers_vector": "1/2⟨110⟩, 3.85 Å long", "line": "⟨110⟩", "form": "glide set, reconstructed with a double period, which in r²SCAN lies 0.08 eV/Å above the lowest form found", "defect": "Si vacancy", "series": ["Substitutes for Si, and its vacancy, at the perfect screw dislocation (glide set) in Si, by defect", "Si vacancy at the dislocations of Si, by dislocation", "A vacancy at the perfect screw dislocation (glide set) in diamond-cubic elements, by host"], "definition": "The defect's energy in the perfect crystal less that at its best place found at the core, each over the same cell without it, so that a positive value means attraction. The defect is defined by the atoms added and removed, and may take any shape. The main value has the Fermi level at the middle of each method's own gap, and on each side the charge that HSE06 makes stable there, among those found. The cores' own bands keep their filling.", "cell": "A periodic cell of 576 atoms, 15.4 Å long along the line, has two straight dislocations of opposite sign. Each lies 19 Å from the nearest other, and the cell was strained to cancel its mean stress, except along the line. They were begun undissociated, and the cell is too small for widely split partials. One dislocation takes the defect.", "method": "Plane-wave PAW DFT in our DFT code, at 0 K, with no vibrations or spin–orbit coupling. Every run has a cutoff of 330 eV (the middle of its fade, and below the program's default for many elements) and Gaussian smearing of 0.01 eV. r²SCAN relaxed the structures, at its own lattice. The values in HSE06 and a dielectric-dependent r²SCAN hybrid (8.5% exact exchange, which is 1/ε∞ in r²SCAN) are single points on those. Each supercell's energy follows our DFT code's search for lower electronic states, magnetic ones included. The reference is a perfect supercell of 576 atoms with the same length along the line. Forces are under 0.02 eV/Å, at the k-point (¼, ¼, ¼). Charged cells have Kumagai and Oba's correction, with r²SCAN's static permittivity (a mean of 11.7), and the two cells are aligned by the potential at the atoms farthest from the cores. A charge counts only where our own test finds its carriers bound to the defect, and not spread through the cell or along a core. A carrier that only a hybrid's own relaxation would trap is missed.", "search": "At the core the learned potential PET-MAD made 63 relaxations, from unlike sites and from random leaps. At each charge of the main search another learned potential relaxed 43 starts. DFT relaxed 5 structures: the lowest of those and some sites picked for their strain or bonding. The perfect crystal was searched likewise, with 15 in DFT.", "known_errors": "This kind of calculation missed its small check against measurements. In Si, r²SCAN binds neutral O 44% and neutral B 90% more strongly than measured, and neutral Au 53% more weakly, though measurements average over sites. A weaker check of sites, mostly against images of nitride alloys, passed with 9 of 10: in eight cases in GaN, AlN and diamond (four from one experiment) r²SCAN puts the solute on the observed side of the core, as its size alone would, and in GaN it picks the dislocation that gathers more Al, but not the one that gathers more Mg. Binding energies in other hosts, and the charge levels, are unchecked. In 15 repeats, a cell with 1.8 times the atoms changed r²SCAN's binding by 0.025 eV (3%) on average, and by up to 0.08 eV (20%) for a charged dopant in GaAs. In 5, a longer line changed it by 0.016 eV (1%) on average. In 29 random cases, two searches from different seeds, one twice as wide and neither with exchanges of atoms, gave main values within 0.05 eV in 25. For a vacancy and an interstitial in SiC they differed by 0.6 and 0.7 eV (19 and 66%). In 6 cases the energy at some charge differed by over 0.1 eV, so the other charges and the levels are less sure. On 67 bindings in 14 semiconductors, r²SCAN in VASP differed by 0.024 eV (2%) on average, and at most by 0.18 eV (43%), for Cu in InP. That leaves out five in which VASP ended in another spin state, and those in which it gave no value. In 58 tests of r²SCAN, PBEsol and RPBE on small cells, these settings gave forces within 0.5% of those at 600 eV with the default cores.", "charge": {"at_the_core": 0, "in_the_perfect_crystal": 0}, "binding_energy_eV": {"r²SCAN": 2.45, "HSE06": 2.6, "dielectric-dependent r²SCAN hybrid": 2.57}, "agreement": "All find attraction. They span 0.15 eV, or 6% of their mean size.", "by_charge": {"+2": {"r²SCAN at the core": "not calculated", "r²SCAN in the perfect crystal": "4 Si at 2.33–2.39 Å from the defect's middle, 0.0 μB, and metastable, as freeing carriers to a band gains 0.08 eV"}, "+1": {"r²SCAN at the core": "not calculated", "r²SCAN in the perfect crystal": "4 Si at 2.23–2.38 Å from the defect's middle, 1.0 μB"}, "0": {"r²SCAN at the core": "4 Si at 2.13–2.29 Å from the defect's middle, 0.0 μB", "r²SCAN in the perfect crystal": "4 Si at 2.08–2.09 Å from the defect's middle, 0.0 μB", "binding_eV": {"r²SCAN": 2.45, "HSE06": 2.6}}, "−1": {"r²SCAN at the core": "not calculated", "r²SCAN in the perfect crystal": "4 Si at 1.97–2.15 Å from the defect's middle, 1.0 μB"}, "−2": {"r²SCAN at the core": "not calculated", "r²SCAN in the perfect crystal": "a central Si with 6 Si at 2.64–2.66 Å, 0.0 μB"}}, "charge_levels": {"about": "Transitions between the charges that count, in eV above the perfect crystal's valence edge, so with no shallow, hydrogen-like ones. HSE06 has only the charges that r²SCAN makes stable, or nearly so, in or near its gap, at the core or in the crystal. The core's are given only within the window in which the clean core stays neutral, as judged by the clean array's bands and by opening a bond to trap two carriers.", "r²SCAN": {"crystal's_gap": 0.77, "in_the_perfect_crystal": {"+1/0": 0.03, "0/−1": 0.56, "−1/−2": 0.71}, "window": [0.21, 0.57], "at_the_core": "none found", "binding_eV_with_the_Fermi_level_at_the_window's_ends": [2.45, 2.44]}, "HSE06": {"crystal's_gap": 1.15, "in_the_perfect_crystal": {"+2/+1": 0.07, "+1/0": 0.12, "0/−1": 0.79, "−1/−2": 0.94}, "window": [0.22, 0.95], "at_the_core": "none found", "binding_eV_with_the_Fermi_level_at_the_window's_ends": [2.6, 2.43]}}, "by_place": {"about": "r²SCAN's binding at each unlike place that it relaxed, with the charge 0 there and in the perfect crystal.", "columns": ["x from the core's middle (Å)", "y", "the clean site's volume (% over the crystal's)", "nearest atoms", "binding (eV)"], "rows": [[-2.8, -0.3, 4.8, "4 Si at 2.13–2.29 Å from the defect's middle", 2.45], [0.7, -2.8, 4.9, "4 Si at 2.14–2.28 Å from the defect's middle", 2.38], [0.8, -0.6, 4.7, "4 Si at 1.97–2.56 Å from the defect's middle", 1.74], [-9.4, -9.8, 0.1, "4 Si at 2.07–2.11 Å from the defect's middle", 0.16, "between the dislocations"]]}, "structures_in_r²SCAN": {"about": "Of the main states. Atoms are given in Å from the middle of the defect, with z along the line, and at the core y normal to {111}. The crystal's nearest neighbours are 2.36 Å apart.", "clean_core": {"period_ang": 7.7, "in_7.70_ang_of_line": {"rings_of_3_4_5_or_7_atoms": {"5": 4, "7": 8}, "atoms_without_their_four_usual_neighbours": {}}, "shortest_and_longest_bonds_ang": {"Si–Si": [2.29, 2.52]}, "least_and_greatest_bond_angle_deg": [92, 126]}, "at_the_core": {"ang_from_the_core's_middle": 2.8, "clean_site's_Voronoi_volume_percent_over_the_crystal's": 4.8, "clean_site's_neighbours": {"Si": 4}, "electron's_potential_energy_at_the_clean_site_over_the_far_atoms'_eV": -0.12, "nearest_atoms": "4 Si at 2.13–2.29 Å from the defect's middle", "ang_off_its_site": 0.0, "host_atoms_that_moved_over_0.3_bonds": 0, "moment_added_to_the_cell_muB": 0.0, "atoms": ["Si -0.97 0.24 1.88", "Si -0.83 0.92 -1.86", "Si 1.71 0.94 -1.18", "Si -0.05 -2.08 0.97", "Si 1.12 -2.91 -0.95", "Si -1.09 2.77 1.52", "Si 3.34 -0.14 0.35", "Si -3.09 0.02 -1.65", "Si -0.08 0.00 -3.83", "Si -2.13 -3.16 0.62", "Si 0.08 -2.28 -3.13", "Si 2.13 3.18 -0.73", "Si -3.30 -0.13 2.11", "Si -0.11 -0.13 4.06", "Si -1.14 3.21 -2.28", "Si 1.05 3.76 1.34", "Si 3.40 -2.38 -0.47", "Si -3.20 -2.35 -1.38"]}, "in_the_perfect_crystal": {"nearest_atoms": "4 Si at 2.08–2.09 Å from the defect's middle", "moment_added_to_the_cell_muB": 0.0, "relaxation_volume_from_the_cell's_pressure_ang3": -21.2, "atoms": ["Si -1.02 0.41 1.77", "Si -0.14 -2.06 0.26", "Si 1.90 0.82 -0.27", "Si -0.73 0.82 -1.78", "Si -1.05 2.90 1.81", "Si 3.12 0.02 1.75", "Si -3.08 0.02 -1.81", "Si 1.02 -2.95 -1.75", "Si 2.21 3.15 -0.08", "Si -2.23 -3.13 0.07", "Si -0.02 -0.06 3.85", "Si -3.32 -0.06 1.95", "Si -1.05 3.15 -1.95", "Si 0.05 0.04 -3.85", "Si 1.07 -3.13 1.98", "Si 3.31 0.04 -1.98"]}}, "run_times": ["r²SCAN relaxation of the host alone in the dipole's cell, with a search for lower electronic states, in our DFT code (576 atoms): 301 s on 32 vCPUs (AMD EPYC).", "a search of a defect's sites and shapes, with the learned potential PET-MAD, 2 runs (576 atoms): 171 to 355 s each on 16 vCPUs (AMD EPYC, Intel Xeon).", "r²SCAN relaxation of the defect in the dipole's cell, with a search for lower electronic states, in our DFT code, 5 runs (575 atoms): 1,081 to 2,195 s each on 32 vCPUs (Intel Xeon).", "relaxations with a learned potential, and not DFT, 8 runs (575 atoms): 5 to 14 s each on one shared H100.", "HSE06 single point of the defect in the dipole's cell, with a search for lower electronic states, in our DFT code (575 atoms): 47 s on one H100.", "HSE06 single point of the host alone in the dipole's cell, with a search for lower electronic states, in our DFT code (576 atoms): 44 s on one H200.", "r²SCAN relaxation of carriers that the clean core traps, in the dipole's cell, with a search for lower electronic states, in our DFT code, 2 runs (576 atoms): 362 to 719 s each on 32 vCPUs (AMD EPYC).", "dielectric-dependent r²SCAN hybrid single point of the defect in the dipole's cell, with a search for lower electronic states, in our DFT code (575 atoms): 60 s on one H100.", "dielectric-dependent r²SCAN hybrid single point of the host alone in the dipole's cell, with a search for lower electronic states, in our DFT code (576 atoms): 59 s on one H200.", "r²SCAN relaxation of the host alone in the perfect supercell, with a search for lower electronic states, in our DFT code (576 atoms): 321 s on 32 vCPUs (AMD EPYC).", "r²SCAN relaxation of the defect in the perfect supercell, with a search for lower electronic states, in our DFT code, 11 runs (575 atoms): 535 to 1,162 s each on 32 vCPUs (AMD EPYC).", "r²SCAN relaxation of the defect in the perfect supercell, with a search for lower electronic states, in our DFT code, 4 runs (575 atoms): 35 to 52 s each on one H100.", "HSE06 single point of the defect in the perfect supercell, with a search for lower electronic states, in our DFT code, 2 runs (575 atoms): 50 to 51 s each on one H100.", "HSE06 single point of the host alone in the perfect supercell, with a search for lower electronic states, in our DFT code (576 atoms): 47 s on one H100.", "HSE06 single point of the defect in the perfect supercell, with a search for lower electronic states, in our DFT code, 3 runs (575 atoms): 43 to 54 s each on one H200.", "dielectric-dependent r²SCAN hybrid single point of the defect in the perfect supercell, with a search for lower electronic states, in our DFT code (575 atoms): 54 s on one H200.", "dielectric-dependent r²SCAN hybrid single point of the host alone in the perfect supercell, with a search for lower electronic states, in our DFT code (576 atoms): 56 s on one H200."]}